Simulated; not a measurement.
{"formula": "Tl2Ba2CaCu2O8", "space_group": "I4/mmm", "property": "relaxed structure and ground state", "method": {"name": "B3LYP", "program": "dft", "in_general": "The crystal is relaxed with density functional theory in a plane-wave PAW code, using B3LYP, a hybrid functional that was fitted to molecules, with a fifth of exact exchange, with spin. DFT starts from a learned potential's guess (PET-MAD or PET-OMat) where that lies near the starting structure, and from the starting structure too where the guess goes far. A few collinear magnetic orders are tried wherever a moment survives, and the relaxation keeps the starting symmetry unless such an order lowers it. All this is at 0 K, for perfectly ordered crystals, without zero-point energy, spin–orbit coupling, a Hubbard U or long-range dispersion forces. Here r²SCAN relaxes each crystal first and searches its magnetic orders. B3LYP then relaxes it again on a coarser k-mesh, and its energy is corrected to the usual mesh by the change that r²SCAN shows between the two. In HSE06, where we tested it, that leaves an error of about 2 meV per atom in an insulator, and up to 20 in a metal. Where both functionals give a crystal no moments and a gap of over 0.15 eV, and r²SCAN shows that the coarser mesh displaces its structure, that is corrected in the same way.", "caveats": ["Spin–orbit coupling, which is left out, may narrow this gap. In our tests on 202 insulators with thallium, pooled over methods from PBE and r²SCAN to hybrids and G₀W₀, it took 0.15 eV off the gap in the median, and up to 1.0."]}, "structure": {"cell": {"a": 3.909, "c": 30.446}, "sites": [["Tl", "4e", 0, 0, 0.2875], ["Ba", "4e", 0, 0, 0.1154], ["Ca", "2a", 0, 0, 0], ["Cu", "4e", 0, 0, 0.4492], ["O", "4e", 0, 0, 0.2209], ["O", "4e", 0, 0, 0.3528], ["O", "8g", 0, 0.5, 0.052]], "relaxed_in": "B3LYP", "starting_structure": "a calculated one from the Materials Project", "before_relaxation": {"space_group": "I4/mmm", "cell": {"a": 3.889, "c": 30.404}, "sites": [["Tl", "4e", 0, 0, 0.2877], ["Ba", "4e", 0, 0, 0.1172], ["Ca", "2a", 0, 0, 0], ["Cu", "4e", 0, 0, 0.4494], ["O", "4e", 0, 0, 0.2193], ["O", "4e", 0, 0, 0.3544], ["O", "8g", 0, 0.5, 0.0521]]}}, "values": {"volume_Å3_per_atom": 15.51, "density_g_per_cm3": 6.99, "formation_energy_eV_per_atom": -1.634, "band_gap_eV": 1.43, "least_direct_gap_eV": 1.98, "magnetic_order": "antiferromagnetic", "net_spin_moment_μB_per_formula_unit": 0.0, "largest_atomic_spin_moment_μB": 0.6}, "notes_on_the_results": {"notes": ["Relaxed Tl₂Ba₂CaCu₂O₈: space group I4/mmm, 15 atoms in the primitive cell, 15.51 Å³ per atom, 6.99 g/cm³", "Neighbours: Tl has 6 O (1 at 1.99, 1 at 2.03 and 4 at 2.78 Å, the nearest two 180° apart). Ba has 9 O (4 at 2.75, 4 at 2.93 and 1 at 3.21 Å). Ca has 8 O at 2.52 Å [CaO₈ cube]. Cu has 4 O at 1.95 Å [CuO₄ square]. O1 has 5 Tl (1 at 2.03 and 4 at 2.78 Å) and 1 Ba at 3.21 Å. O2 has 1 Tl at 1.99 Å and 4 Ba at 2.93 Å. O3 has 2 Cu at 1.95 Å (178° apart), 2 Ca at 2.52 Å and 2 Ba at 2.75 Å. The shortest Cu–Cu distance is 3.10 Å, Ca–Cu 3.17 Å, Ba–Cu 3.39 Å, Ba–Ca 3.51 Å, Tl–Tl 3.59 Å, Ba–Ba 3.91 Å and Ca–Ca 3.91 Å.", "Formation energy: −1.634 eV per atom, from hcp Tl (space group P6_3/mmc), bcc Ba (space group Im-3m), fcc Ca (space group Fm-3m), fcc Cu (space group Fm-3m) and O₂ molecules.", "Magnetism: antiferromagnetic, with no net moment. Spins are opposed in all of the Cu–Cu pairs at 3.10 Å and in all at 3.91 Å. The pairs that O bridges at over 140° are Cu–O–Cu at 3.91 Å (178°), all opposed. The moments within atomic spheres, whose radii are about 0.4 of each atom's shortest bond and so grow with it, are Cu ±0.60 μB. This order is the lowest that a search in r²SCAN found from nine collinear starts. r²SCAN ranked the orders without a gap, which changes the couplings, so an order that wasn't tried in B3LYP may lie lower. B3LYP didn't give both parallel and opposed spins in states that can be compared, so no energy between orders is given. In r²SCAN itself, the best order with opposed spins lies 33 meV per Cu below parallel spins.", "r²SCAN had relaxed the crystal to 14.78 Å³ per atom.", "Band gap (B3LYP): 1.43 eV, indirect. The least direct gap is 1.98 eV. That is in the zone of the magnetic cell, which is twice as large as the crystal's primitive cell and folds its bands. Spin–orbit coupling, which is left out, may narrow this gap. In our tests on 202 insulators with thallium, pooled over methods from PBE and r²SCAN to hybrids and G₀W₀, it took 0.15 eV off the gap in the median, and up to 1.0. On this structure r²SCAN's gap is 0.16 eV, and its least direct gap is 0.87 eV."]}, "run_times": {"this_calculation": ["r²SCAN single point, 7 runs (15 atoms): from 14 s (128 k-points, light settings) to 38 s (81 k-points, spin-polarised, light settings) on 4 vCPUs (Intel Xeon), summing to 2.9 min.", "r²SCAN single point, 10 runs (30 atoms, spin-polarised): from 8 s (64 k-points, light settings) to 38 s (196 k-points) on 16 vCPUs, summing to 3.0 min.", "r²SCAN relaxation, 3 runs (spin-polarised): from 16 s (15 atoms, 200 k-points, 5 steps) to 85 s (30 atoms, 196 k-points, 6 steps) on 16 vCPUs, summing to 2.0 min.", "r²SCAN single point (30 atoms, 196 k-points, spin-polarised): 2.1 min on 16 vCPUs (AMD EPYC).", "r²SCAN relaxation (30 atoms, 196 k-points, spin-polarised, 7 steps): 12 min on 32 vCPUs (Intel Xeon).", "r²SCAN+U single point, 9 runs: from 10 s (15 atoms, 81 k-points, light settings) to 49 s (30 atoms, 24 k-points, spin-polarised, light settings) on 4 vCPUs (Intel Xeon), summing to 3.1 min.", "r²SCAN+U single point, 8 runs (spin-polarised): from 14 s (30 atoms, 64 k-points, light settings) to 2.7 min (15 atoms, 400 k-points) on 16 vCPUs, summing to 6.3 min.", "r²SCAN+U search for the lowest filling of the orbitals, 2 runs (spin-polarised, light settings): 27 s (30 atoms, 9 k-points) and 95 s (15 atoms, 25 k-points) on 4 vCPUs (Intel Xeon).", "B3LYP single point (30 atoms, 32 k-points, spin-polarised): 50 s on 32 vCPUs (AMD EPYC).", "B3LYP single point (30 atoms, 20 k-points, spin-polarised): 87 s on 16 vCPUs (Intel Xeon).", "PBEsol+U single point, 3 runs (30 atoms, 9 k-points, spin-polarised): 14 to 19 s each on 4 vCPUs (Intel Xeon), summing to 47 s.", "PBEsol+U search for the lowest filling of the orbitals (30 atoms, 9 k-points, spin-polarised, light settings): 24 s on 4 vCPUs (Intel Xeon).", "B3LYP single point, 5 runs (30 atoms, 32 k-points, spin-polarised): 6.9 to 14 min each on 32 vCPUs, summing to 55 min.", "B3LYP single point, 2 runs (15 atoms, 64 k-points): 49 to 93 min each on 16 vCPUs (Intel Xeon).", "B3LYP relaxation (30 atoms, 32 k-points, spin-polarised, 6 steps): 7.1 min on 32 vCPUs (AMD EPYC).", "B3LYP relaxation, unfinished (30 atoms, 32 k-points, spin-polarised): 10 h on 32 vCPUs (Intel Xeon).", "r²SCAN single point with band energies, 2 runs (30 atoms, 196 k-points, spin-polarised): 79 s (bands at 61 k-points) and 86 s (bands at 33 k-points) on 16 vCPUs (Intel Xeon).", "B3LYP single point with band energies (30 atoms, 20 k-points, bands at 5 k-points, spin-polarised): 3.5 min on 16 vCPUs (Intel Xeon).", "Together these used 404 vCPU-hours."]}}